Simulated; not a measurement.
{"material": "amorphous SiO₂/largely crystalline HfO₂ with an oxide layer of 75% Ti and 25% Tb", "family": "dipole layers between amorphous silica and largely crystalline hafnia", "design": {"dopant": "Tb", "codopant": "Ti", "share": 75}, "added_cations_1e14_per_cm2": {"Tb": 1.81, "Ti": 5.44}, "method": "Learned potentials made this structure. NEP89 quenched the two films, and PET-MAD relaxed them, and then, with every mass set to 25 u, melted the middle of the stack at 5000 K, held it at 3200 K for 4.5 ps, cooled it to 1400 K in 9 ps and then to 100 K, and relaxed it. r²SCAN in our DFT code at 500 eV (PAW, Γ point, dipole correction) then relaxed it for up to 12 steps, towards 0.12 eV/Å. Atoms tagged 0 stayed where the potentials put them, and those tagged 2 moved as one body. The undoped stacks' and crystalline oxides' values were calculated beforehand in our DFT code, with the same PAW files. A threshold shift is the vacuum step of a blank, which is the same stack with a layer of HfO₂, less this stack's. The learned potential is poor for open 4f shells, so it melted Y in place of Tb, and only the DFT relaxation tells the two apart. There Tb is trivalent, with its 4f electrons held in the core, so their levels are left out of the gap.", "check_against_measurements": "This method missed its check: for six elements, differences between mean shifts were 0.32 V off, where 0.25 was allowed and predicting no change gives 0.44. That supports a large change's direction, and not its size. The other quantities are unchecked. No measured shift was compared for Tb. Measured with Ti alone, in other stacks: about +0.25 V for 1 nm of its oxide (Maeng et al., Applied Physics Letters 96, 082905, 2010).", "limits": "There is no silicon channel, gate metal or fixed charge, and the layer was put at the interface by hand. The potentials have no explicit long-range electrostatics. PET-MAD's energies favour large dipoles more than r²SCAN's do, so it probably exaggerates differences between layers. The slab's free faces can set its gap. The melt's height is fixed by an assumed volume for each oxide, which the added thickness mostly repeats.", "note": "This is one small glass. Its step scatters from glass to glass by 0.6 to 1.2 V, depending on the layer, so only the mean of many is a prediction. A state's shares are as our DFT code divides it among the atoms, and another division would give other shares.", "caution": "Some of these results are doubtful; see the notes after them.", "zero_of_the_shifts": "The blank only adds HfO₂ to HfO₂, which should shift nothing, yet its vacuum step lies 0.26 ± 0.05 V from that of the stack with no layer, for an unknown cause. So the zero of these shifts is unsure by about that much, and those from the blank were mostly more negative than the measured ones. This layer's mean shift is negative from the blank and positive from the stack with no layer, so the calculation doesn't show which way it moves a threshold.", "threshold_shift_of_all_cells_V": {"mean": -0.127, "standard_error": 0.06, "cells": 128, "mean_from_the_stack_with_no_layer": 0.138}, "r2SCAN": {"vacuum_step_hafnia_less_silica_eV": -0.589, "slab_gap_eV": 2.435, "highest_filled_state_shares": {"O": 0.95, "Si": 0.0, "Hf": 0.04, "Ti": 0.01, "Tb": 0.0}, "lowest_empty_state_shares": {"O": 0.2, "Si": 0.02, "Hf": 0.0, "Ti": 0.77, "Tb": 0.0}, "threshold_shift_V": -1.316, "largest_force_left_eV_per_angstrom": 0.066, "dopants": {"Tb": {"effective_coordination_number": 4.28, "oxygen_bond_angstrom": 2.197, "share_of_its_oxygens_on_Si": 0.75, "share_of_its_oxygens_on_Hf": 0.12}, "Ti": {"effective_coordination_number": 4.07, "oxygen_bond_angstrom": 1.839, "share_of_its_oxygens_on_Si": 0.43, "share_of_its_oxygens_on_Hf": 0.43}}, "Si_O_Si_bridges": 38, "oxygens_on_one_Si": 20, "O_O_bonds": 0}, "structure_from_the_learned_potentials": {"cell_angstrom": [10.5, 10.5, 29.0], "elements": "O O O O O Si O Si O O O O Si O Si O Si O Si O O O O Si O Si Si Si O Si O O O Si O Si Si O Si Si O O Si O O Si O Si O O O O O O O Si Si O O O O Si O O O O O O Si O O Si O Hf O O O O Hf Hf O O Hf O O Hf O O Hf O Hf O O O O O Hf O Hf O O O O O O O Hf O O O Hf Hf Hf O O Hf O Hf Hf O O O Hf Hf Hf O O O O O O Hf Hf Hf O O Hf O O O O O O Hf Ti O Tb O O O Ti Ti O O O Ti O Ti O Ti O O O O O O Tb", "tags": "00010111010101100110000000010110111000000010110111001100010111111011110112222121121122112121222212112222122121122112121222111122211211121111121211111111111111111111111", "positions_angstrom": [[1.98, 3.914, 7.907], [7.871, 2.614, 8.024], [5.545, 5.747, 6.528], [5.415, 8.394, 10.574], [4.013, 0.08, 5.948], [0.907, 1.218, 12.186], [3.067, 3.243, 10.343], [8.064, 4.659, 11.728], [9.98, 6.447, 5.147], [4.901, 5.836, 16.785], [4.756, 4.007, 8.296], [5.071, 2.194, 13.123], [0.583, 4.335, 8.636], [7.263, 9.764, 9.589], [4.128, 9.313, 11.261], [0.914, 9.46, 8.886], [7.845, 2.907, 6.409], [9.417, 4.671, 12.559], [2.074, 10.387, 9.483], [8.814, 4.104, 5.888], [8.344, 1.584, 5.574], [6.611, 7.559, 8.206], [1.002, 4.284, 5.493], [5.262, 9.753, 6.564], [1.362, 9.98, 6.372], [8.335, 0.04, 6.096], [10.143, 5.045, 5.987], [3.627, 5.856, 15.831], [5.351, 8.254, 5.941], [0.583, 2.02, 16.297], [9.876, 0.856, 12.873], [2.798, 0.661, 8.2], [7.839, 6.209, 11.09], [9.245, 0.816, 14.45], [1.946, 0.627, 13.257], [9.176, 7.733, 5.785], [5.084, 4.227, 6.727], [10.095, 8.07, 7.082], [2.203, 3.553, 6.318], [0.196, 9.522, 7.437], [6.27, 3.27, 6.159], [4.989, 9.603, 8.152], [5.46, 1.652, 11.642], [9.394, 0.018, 7.351], [4.238, 2.633, 17.754], [4.537, 3.858, 9.881], [2.123, 1.965, 6.014], [1.902, 3.981, 11.185], [8.204, 2.073, 14.809], [4.751, 5.202, 10.697], [6.756, 10.362, 6.436], [8.835, 9.25, 5.167], [0.977, 2.839, 12.005], [3.034, 9.249, 10.1], [10.26, 2.956, 8.809], [2.582, 0.539, 6.601], [6.294, 7.138, 6.658], [4.576, 0.359, 11.233], [7.734, 7.048, 5.977], [2.413, 4.836, 12.449], [8.23, 3.735, 10.379], [3.021, 3.198, 16.81], [3.311, 4.214, 15.552], [6.001, 7.086, 12.974], [1.342, 0.685, 10.705], [10.331, 5.324, 7.589], [5.519, 2.642, 10.393], [0.976, 4.841, 10.133], [8.788, 2.639, 9.359], [5.517, 1.009, 15.974], [3.7, 4.014, 5.91], [6.066, 8.827, 9.068], [6.988, 1.089, 11.97], [1.954, 7.437, 22.326], [5.452, 0.754, 23.853], [0.204, 1.067, 22.027], [5.451, 3.561, 23.791], [1.01, 5.167, 19.843], [8.955, 2.187, 22.321], [5.81, 1.189, 17.909], [6.268, 8.2, 15.583], [1.952, 0.754, 23.848], [3.612, 3.512, 19.651], [5.299, 10.337, 19.32], [5.456, 8.814, 23.799], [5.455, 7.438, 22.33], [8.042, 5.228, 16.449], [2.052, 10.304, 19.689], [3.705, 10.103, 23.425], [8.836, 7.503, 19.963], [0.206, 10.105, 23.423], [3.687, 7.88, 18.323], [3.704, 1.068, 22.033], [8.954, 6.002, 23.851], [5.449, 6.0, 23.853], [7.208, 8.846, 21.848], [8.644, 6.344, 18.092], [0.204, 6.32, 22.031], [0.404, 9.224, 19.714], [6.853, 5.396, 19.172], [1.952, 6.001, 23.846], [3.704, 6.321, 22.031], [1.95, 3.561, 23.786], [7.203, 6.322, 22.038], [3.726, 9.302, 15.179], [3.697, 3.591, 21.836], [0.201, 4.85, 23.415], [7.327, 10.27, 17.681], [0.204, 8.841, 21.845], [9.112, 7.968, 16.606], [0.283, 3.41, 19.568], [3.7, 4.851, 23.417], [5.453, 2.186, 22.324], [9.001, 2.513, 20.28], [5.515, 7.83, 20.253], [7.205, 10.104, 23.429], [2.177, 3.941, 17.978], [1.953, 2.186, 22.317], [7.419, 9.06, 19.658], [1.957, 8.812, 23.794], [8.953, 3.562, 23.79], [0.199, 3.592, 21.832], [8.697, 3.487, 16.682], [6.353, 1.014, 14.257], [1.87, 6.464, 18.597], [7.033, 7.789, 18.034], [7.202, 3.595, 21.838], [7.204, 1.072, 22.039], [8.956, 8.813, 23.803], [0.069, 6.074, 17.55], [1.064, 8.737, 14.849], [7.202, 4.852, 23.422], [7.37, 3.567, 19.718], [3.673, 9.179, 19.794], [9.065, 4.322, 18.604], [8.959, 0.755, 23.85], [5.299, 6.618, 18.567], [1.989, 2.464, 20.203], [5.497, 2.619, 20.027], [5.786, 9.789, 13.485], [7.224, 2.616, 17.854], [3.713, 8.844, 21.843], [0.866, 8.312, 18.034], [8.955, 7.44, 22.331], [2.396, 9.501, 14.047], [9.056, 1.216, 10.098], [0.55, 4.641, 13.779], [0.0, 6.352, 14.812], [4.001, 6.506, 14.405], [1.938, 7.716, 20.268], [0.438, 7.399, 16.103], [7.654, 8.999, 16.384], [9.089, 10.088, 19.734], [2.188, 1.93, 16.226], [3.82, 5.437, 19.373], [8.124, 0.004, 11.027], [10.369, 2.251, 17.727], [5.046, 8.318, 14.287], [10.495, 3.342, 15.504], [7.05, 7.645, 11.688], [8.326, 8.94, 11.947], [6.783, 4.292, 12.6], [8.156, 10.133, 14.762], [3.526, 8.687, 12.618], [10.468, 0.745, 15.504], [2.296, 6.515, 16.462], [4.811, 5.052, 12.826]]}, "structure_after_r2SCAN": {"cell_angstrom": [10.5, 10.5, 29.0], "elements": "O O O O O Si O Si O O O O Si O Si O Si O Si O O O O Si O Si Si Si O Si O O O Si O Si Si O Si Si O O Si O O Si O Si O O O O O O O Si Si O O O O Si O O O O O O Si O O Si O Hf O O O O Hf Hf O O Hf O O Hf O O Hf O Hf O O O O O Hf O Hf O O O O O O O Hf O O O Hf Hf Hf O O Hf O Hf Hf O O O Hf Hf Hf O O O O O O Hf Hf Hf O O Hf O O O O O O Hf Ti O Tb O O O Ti Ti O O O Ti O Ti O Ti O O O O O O Tb", "tags": "00010111010101100110000000010110111000000010110111001100010111111011110112222121121122112121222212112222122121122112121222111122211211121111121211111111111111111111111", "positions_angstrom": [[1.98, 3.914, 7.907], [7.871, 2.614, 8.024], [5.545, 5.747, 6.528], [5.452, 8.343, 10.528], [4.013, 0.08, 5.948], [1.133, 1.277, 12.189], [3.185, 3.285, 10.32], [8.217, 4.59, 11.75], [9.98, 6.447, 5.147], [5.292, 5.901, 16.747], [4.756, 4.007, 8.296], [5.248, 2.179, 13.074], [0.583, 4.335, 8.636], [7.279, 9.754, 9.537], [4.216, 9.296, 11.227], [0.914, 9.46, 8.886], [7.845, 2.907, 6.409], [9.592, 4.677, 12.534], [2.098, 10.371, 9.481], [8.814, 4.104, 5.888], [8.344, 1.584, 5.574], [6.611, 7.559, 8.206], [1.002, 4.284, 5.493], [5.262, 9.753, 6.564], [1.362, 9.98, 6.372], [8.335, 0.04, 6.096], [10.143, 5.045, 5.987], [4.017, 5.922, 15.797], [5.351, 8.254, 5.941], [0.953, 2.12, 16.259], [10.148, 0.912, 12.888], [2.798, 0.661, 8.2], [7.991, 6.077, 10.998], [9.546, 0.914, 14.451], [2.259, 0.738, 13.198], [9.176, 7.733, 5.785], [5.084, 4.227, 6.727], [10.095, 8.07, 7.082], [2.203, 3.553, 6.318], [0.196, 9.522, 7.437], [6.27, 3.27, 6.159], [4.989, 9.603, 8.152], [5.613, 1.611, 11.601], [9.394, 0.018, 7.351], [4.647, 2.716, 17.688], [4.669, 3.849, 9.885], [2.123, 1.965, 6.014], [2.026, 4.034, 11.142], [8.516, 2.176, 14.783], [4.98, 5.167, 10.709], [6.756, 10.362, 6.436], [8.835, 9.25, 5.167], [1.163, 2.893, 11.996], [3.061, 9.243, 10.124], [10.26, 2.956, 8.809], [2.582, 0.539, 6.601], [6.294, 7.138, 6.658], [4.74, 0.314, 11.182], [7.734, 7.048, 5.977], [2.576, 4.932, 12.362], [8.298, 3.575, 10.466], [3.42, 3.274, 16.754], [3.733, 4.278, 15.484], [6.244, 7.106, 12.878], [1.435, 0.717, 10.693], [10.331, 5.324, 7.589], [5.619, 2.597, 10.345], [1.034, 4.847, 10.112], [8.813, 2.568, 9.348], [5.875, 1.094, 15.934], [3.7, 4.014, 5.91], [6.069, 8.829, 9.05], [7.167, 1.094, 11.879], [2.437, 7.599, 22.255], [5.935, 0.916, 23.783], [0.687, 1.229, 21.957], [5.934, 3.723, 23.721], [1.4, 5.336, 19.753], [9.438, 2.349, 22.25], [6.241, 1.306, 17.859], [6.652, 8.219, 15.512], [2.435, 0.916, 23.778], [4.077, 3.642, 19.586], [5.775, 10.459, 19.287], [5.938, 8.976, 23.729], [5.938, 7.6, 22.26], [8.437, 5.354, 16.394], [2.511, 10.435, 19.576], [4.188, 10.264, 23.355], [9.285, 7.63, 19.88], [0.689, 10.266, 23.353], [4.145, 8.011, 18.235], [4.186, 1.23, 21.963], [9.437, 6.164, 23.78], [5.932, 6.162, 23.783], [7.691, 9.008, 21.778], [9.07, 6.473, 18.055], [0.687, 6.482, 21.961], [0.862, 9.362, 19.647], [7.291, 5.522, 19.115], [2.435, 6.162, 23.776], [4.186, 6.483, 21.96], [2.433, 3.723, 23.716], [7.686, 6.484, 21.968], [4.091, 9.338, 15.186], [4.18, 3.752, 21.766], [0.684, 5.012, 23.345], [7.743, 10.378, 17.599], [0.686, 9.003, 21.775], [9.512, 8.095, 16.556], [0.729, 3.551, 19.505], [4.183, 5.013, 23.347], [5.936, 2.348, 22.254], [9.463, 2.658, 20.21], [5.971, 7.954, 20.179], [7.688, 10.266, 23.359], [2.606, 4.06, 17.91], [2.436, 2.348, 22.247], [7.859, 9.2, 19.587], [2.44, 8.974, 23.724], [9.436, 3.724, 23.719], [0.682, 3.754, 21.762], [9.078, 3.618, 16.633], [6.662, 1.11, 14.207], [2.294, 6.601, 18.529], [7.446, 7.908, 17.964], [7.685, 3.757, 21.768], [7.687, 1.234, 21.969], [9.438, 8.975, 23.732], [0.478, 6.176, 17.443], [1.41, 8.916, 14.859], [7.685, 5.014, 23.352], [7.82, 3.696, 19.658], [4.127, 9.302, 19.719], [9.495, 4.456, 18.536], [9.442, 0.917, 23.78], [5.725, 6.731, 18.505], [2.453, 2.625, 20.136], [5.958, 2.748, 19.954], [6.082, 9.87, 13.485], [7.648, 2.726, 17.803], [4.196, 9.006, 21.773], [1.28, 8.411, 17.974], [9.438, 7.602, 22.26], [2.747, 9.646, 14.072], [9.152, 1.107, 9.974], [0.763, 4.777, 13.725], [0.355, 6.566, 14.694], [4.348, 6.571, 14.366], [2.42, 7.866, 20.192], [0.817, 7.508, 16.062], [8.017, 9.067, 16.329], [9.536, 10.207, 19.649], [2.56, 2.019, 16.168], [4.246, 5.564, 19.318], [8.226, -0.066, 10.941], [10.791, 2.366, 17.701], [5.395, 8.376, 14.264], [10.871, 3.441, 15.458], [7.206, 7.552, 11.517], [8.477, 8.854, 11.793], [6.981, 4.251, 12.693], [8.464, 10.224, 14.718], [3.737, 8.717, 12.641], [10.778, 0.858, 15.496], [2.695, 6.604, 16.403], [4.988, 5.0, 12.857]]}, "notes_on_the_results": {"known_limit": "Where our DFT code holds a lanthanide's 4f shell in the core, it uses pslibrary's PAW files with an added f projector. That projector was set by agreement with VASP, so a repeat in VASP isn't wholly independent. "}, "run_times": ["melt and quench of 2 cells with the learned potential PET-MAD, 64 runs (167 atoms): 2,082 to 5,155 s each on 4 vCPUs (AMD EPYC, Intel Xeon).", "r²SCAN relaxation in our DFT code, 128 runs (167 atoms): 120 to 1,335 s each on 16 vCPUs (AMD EPYC, Intel Xeon).", "HSE06 single point in our DFT code, 4 runs (167 atoms): 457 to 1,070 s each on 16 vCPUs (AMD EPYC, Intel Xeon)."]}